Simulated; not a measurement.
{"formula": "FeSnSbO6", "space_group": "P4_2nm", "property": "altermagnetism and spin splitting", "method": {"name": "r²SCAN+U (U = 2.5 eV on Fe)", "program": "dft", "known_error": "Its classing of a given order agreed with a second analysis for all 137 antiferromagnets in our tests, so it is as sure as the calculated order and structure."}, "notes": ["These values belong to the calculated collinear order, which may well not be the real one, and another order would have others.", "In the calculated order, spins are opposed in half of the Fe–Fe pairs at 4.69 Å and in half at 5.74 Å. The real crystal's pattern can be another.", "The values leave out spin–orbit coupling.", "The remaining notes are on the crystal's structure and ground state.", "In our tests on oxides, the gap in r²SCAN with a U missed measured ones by 0.5 eV on average, and was about as often too wide as too narrow.", "r²SCAN+U can choose the wrong magnetic order, or give one to a crystal that really has none."], "values": {"is_altermagnet": false, "largest_spin_moment_within_a_sphere_μB": 4.06, "best_other_order_less_best_altermagnet_meV_per_magnetic_atom": -8.4}, "structure": {"cell": {"a": 4.686, "c": 9.366}, "sites": [["Fe", "2a", 0, 0, 0], ["Sn", "2a", 0, 0, 0.3321], ["Sb", "2a", 0, 0, 0.666], ["O", "4c", 0.19, 0.19, 0.8298], ["O", "4c", 0.1994, 0.1994, 0.1641], ["O", "4c", 0.195, 0.195, 0.5045]], "relaxed_in": "r²SCAN+U (U = 2.5 eV on Fe)", "starting_structure": "a guess, made by putting other elements into another crystal's structure, and relaxing or resizing it with learned potentials"}, "ground_state": {"method": "r²SCAN+U", "program": "dft", "energy_above_hull_meV_per_atom": 0, "magnetic_order": "antiferromagnetic"}, "notes_on_the_results": {"notes": ["It isn't an altermagnet, since a translation takes one spin's atoms to the other's, which makes the two spins' bands the same at every k-point. Of the orders that were searched, the best altermagnet lies 8.4 meV per Fe higher."]}}